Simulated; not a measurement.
{"formula": "Gd2ZnTiO6", "space_group": "P2_1/c", "property": "lattice thermal conductivity", "of": {"temperature_K": 300}, "method": {"name": "the phonons' Boltzmann equation with three-phonon, four-phonon and isotope scattering but none by spins, and wave-like tunnelling between branches, on forces from r²SCAN", "program": "The DFT code, phono3py 4.13 and FourPhonon 1.3, with our own scripts for the force constants", "known_error": "In our test of r²SCAN near 300 K on 44 crystals that are bonded in three dimensions, it lay typically 13% above single crystals' measured values and 50% above polycrystals', and one in ten was off by a factor of 2. None of those was a metal or a magnet, or held hydrogen."}, "notes": ["The crystal is taken as perfectly ordered, and any mixing of its elements on one kind of site, as in a solid solution, would usually lower the conductivity, and greatly if their masses differ widely.", "The conductivity is a mean over directions, for the perfect lattice as it is at 0 K, whether or not that survives to this temperature.", "The force constants were fitted to the forces in 70 randomly displaced supercells, with Born charges found by perturbation theory with PBEsol, on the crystal as relaxed in that.", "The forces are those of the antiferromagnetic state that was calculated, at 0 K. Heat that the spins carry is left out, and so is their scattering of phonons. That scattering would lower the lattice's part, above all where the spins are disordered. In our test at 300 K, MnF₂, MnO and MnTe, and NiO and Fe₂O₃ with a U, came out at 0.7 to 1.4 times their measured conductivities, but Cr₂O₃ at 3.4 times.", "The strongest bonds set the cubic forces' share, which says little of a loosely held atom.", "The carriers' medians are weighted by the heat that each mode carries, and that of the free path needn't be the product of the other two. These medians follow whichever modes still carry the heat, so more scattering can raise them.", "Branches are counted from the lowest at each wavevector.", "The phonons' mesh has 315 wavevectors, and a listed mode's share of the heat is that of all its equivalent wavevectors together. The modes nearest Γ also stand for the longer waves that the mesh misses, so their shares, and those of the lowest frequencies, depend on the mesh.", "Tunnelling between branches is in the conductivity, and is left out of the shares of the heat and of the medians.", "The heat capacity and the diffusivity too are the vibrations' alone.", "Wavevectors q are in the reciprocal axes of the conventional cell.", "The remaining notes are on the crystal's structure and ground state.", "In a wide-gap oxide of Ti, V, Nb, Ta, Mo or W, the gap in r²SCAN is typically 0 to 15% below the measured edge of absorption, by our tests.", "r²SCAN can choose the wrong magnetic order, or give one to a crystal that really has none."], "structure": {"cell": {"a": 5.356, "b": 5.66, "c": 9.328, "beta": 124.57}, "sites": [["Gd", "4e", 0.2311, 0.0666, 0.7484], ["Zn", "2a", 0, 0, 0], ["Ti", "2d", 0.5, 0, 0.5], ["O", "4e", 0.1508, 0.1862, 0.4472], ["O", "4e", 0.2581, 0.7074, 0.4414], ["O", "4e", 0.3662, 0.0382, 0.2576]], "relaxed_in": "r²SCAN", "starting_structure": "a calculated one from the Materials Project"}, "values": {"conductivity_W_per_m_K": 3.6, "conductivity_by_axis_W_per_m_K": {"a": 3.7, "b": 3.3, "c": 3.7}, "principal_conductivities_W_per_m_K": [3.3, 3.6, 3.9], "isotopically_pure_conductivity_W_per_m_K": 3.6, "conductivity_in_100_nm_grains_W_per_m_K": 2.6, "conductivity_by_axis_within_one_100_nm_grain_W_per_m_K": {"a": 2.6, "b": 2.4, "c": 2.6}, "frequency_below_which_heat_is_carried_in_100_nm_grains_cm-1": {"50%": 67, "90%": 222}, "percent_of_heat_by_the_lowest_three_branches_in_100_nm_grains": 64, "lattice_thermal_diffusivity_mm2_per_s": 1.3, "isochoric_heat_capacity_MJ_per_m3_K": 2.86, "heat_carriers": {"median_free_path_nm": 41, "median_speed_km_per_s": 2.8, "median_lifetime_ps": 11, "percent_of_heat_capacity_that_carries_half_the_heat": 0.43}, "frequency_below_which_heat_is_carried_cm-1": {"50%": 52, "90%": 170}, "percent_of_heat_by_frequency_cm-1": {"0 to 50": 42, "50 to 100": 39, "100 to 150": 6, "150 to 200": 5, "200 to 250": 2, "250 to 300": 1, "over 300": 5}, "percent_of_heat_by_branch": {"1": 21, "2": 27, "3": 28, "4": 2, "5": 1, "6": 1, "7 to 60": 20}, "modes_that_carry_the_most_heat": [{"branch": 3, "at": "q = (1/9, 0, −1/5)", "equivalent_wavevectors": 2, "frequency_cm-1": 48, "speed_km_per_s": 5.7, "lifetime_ps": 28, "percent_of_heat": 5.7}, {"branch": 3, "at": "q = (1/9, 0, 0)", "equivalent_wavevectors": 2, "frequency_cm-1": 52, "speed_km_per_s": 5.8, "lifetime_ps": 26, "percent_of_heat": 5.6}, {"branch": 2, "at": "q = (0, 1/7, 0)", "equivalent_wavevectors": 2, "frequency_cm-1": 32, "speed_km_per_s": 3.6, "lifetime_ps": 40, "percent_of_heat": 3.7}, {"branch": 3, "at": "q = (0, 1/7, 0)", "equivalent_wavevectors": 2, "frequency_cm-1": 49, "speed_km_per_s": 5.4, "lifetime_ps": 17, "percent_of_heat": 3.7}, {"branch": 2, "at": "q = (0, 0, 1/5)", "equivalent_wavevectors": 2, "frequency_cm-1": 33, "speed_km_per_s": 3.7, "lifetime_ps": 35, "percent_of_heat": 3.0}, {"branch": 3, "at": "q = (0, 1/7, 1/5)", "equivalent_wavevectors": 4, "frequency_cm-1": 74, "speed_km_per_s": 4.8, "lifetime_ps": 11, "percent_of_heat": 2.8}, {"branch": 2, "at": "q = (1/9, 1/7, −1/5)", "equivalent_wavevectors": 4, "frequency_cm-1": 38, "speed_km_per_s": 3.1, "lifetime_ps": 24, "percent_of_heat": 2.6}, {"branch": 1, "at": "q = (0, 0, 1/5)", "equivalent_wavevectors": 2, "frequency_cm-1": 28, "speed_km_per_s": 3.1, "lifetime_ps": 38, "percent_of_heat": 2.4}], "heat_capacity_weighted_anharmonic_linewidth_percent_of_frequency": 3.5, "cubic_forces_at_classical_thermal_displacements_percent_of_harmonic": 15, "four_phonon_percent_of_heat_carrying_phonons_scattering": 8, "tunnelling_percent_of_conductivity": 14}, "ground_state": {"method": "r²SCAN", "program": "dft", "energy_above_hull_meV_per_atom": 18, "magnetic_order": "antiferromagnetic"}, "notes_on_the_results": {"notes": ["The direction of the lowest principal value lies along b.", "The conductivity would be 8% higher without four-phonon scattering, and unchanged in the relaxation-time approximation.", "Our own correction for the longest sound waves, which phono3py's mesh samples poorly, gives 17% of the conductivity.", "The grains' walls are taken to scatter every phonon. The conductivity in grains includes 0.50 W/(m K) of tunnelling, which was calculated again with the walls' scattering added to the modes' widths. The values by axis within one grain include tunnelling.", "Tunnelling isn't calculated again for the mean values without four-phonon scattering and with one isotope of each element, but is held at 0.50 W/(m K).", "By the fitted force constants, the lowest optical mode at Γ is 81 cm⁻¹, with 82% of its kinetic energy on Gd; and the lowest mode of the waves that double the cell, at q = (0, 0, 1/2), is 64 cm⁻¹, moving the atoms mostly along a, with 69% of its kinetic energy on Gd and 14% on O. A mode can be low because its atoms are heavy, so these shares needn't show which atom is held most loosely.", "A separate calculation of its harmonic spectrum, by frozen waves, found no imaginary mode at its own wavevectors."]}, "run_times": {"this_property": ["Drawing of randomly displaced supercells: 2 s on 4 vCPUs (Intel Xeon).", "r²SCAN single point, 70 runs (spin-polarised): from 17 s (80 atoms, 4 k-points) to 81 s (100 atoms, 6 k-points) on 16 vCPUs (AMD EPYC), summing to 49 min.", "r²SCAN single point, 2 runs (60 atoms, 2×2×2 k-mesh, spin-polarised): 56 to 61 s each on 4 vCPUs.", "r²SCAN single point, 2 runs (spin-polarised): 4 s (60 atoms, 12 k-points) and 5 s (100 atoms, 6 k-points) on one H100 GPU.", "PBEsol single point (20 atoms, 36 k-points, spin-polarised): 16 s on 4 vCPUs (Intel Xeon 6975P-C).", "PBEsol single point (20 atoms, 168 k-points, spin-polarised): 31 s on 16 vCPUs (AMD EPYC).", "PBEsol relaxation (20 atoms, 36 k-points, spin-polarised, 6 steps): 19 s on 16 vCPUs (AMD EPYC).", "PBEsol single point with band energies (20 atoms, 168 k-points, bands at 97 k-points, spin-polarised): 48 s on 16 vCPUs (AMD EPYC).", "PBEsol single point with band energies (20 atoms, 168 k-points, bands at 56 k-points, spin-polarised): 1.8 min on 4 vCPUs (Intel Xeon Platinum 8488C).", "PBEsol DFPT permittivity and Born charges with their ground state (20 atoms, 72 k-points, spin-polarised): 5.1 min on 16 vCPUs (AMD EPYC).", "phono3py and FourPhonon, phonon Boltzmann transport with three-phonon scattering and randomly sampled four-phonon processes, after a fit of force constants to given forces (20 atoms, 315 three-phonon q-points): 5.8 min on 16 vCPUs (AMD EPYC).", "Together these used 17 vCPU-hours and 9 s of an H100."]}}